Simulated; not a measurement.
{"property": "migration barrier of a dopant or an impurity", "host": "TaC", "host_structure": "rock-salt", "guest": "He", "defect": "interstitial He", "definition": "The highest point of the lowest path that was found on which the guest can travel without end in at least one direction, counted from the defect's lowest form (a form is a relaxed local minimum). As for diffusion in equilibrium, the path needn't pass through that form, though a guest that starts there has to get out of it first. The guest may take a host atom's site while that atom stays beside it (within 3.3 Å for the lowest form, unless the path has a lower one, and about 4.7 Å on the way). It leaves out the energy to form the defect, and any trapping at others.", "method": "Plane-wave PAW DFT in our DFT code, on the host's r²SCAN lattice, with the supercell fixed and all atoms free. Forms were relaxed from many starts and joined by climbing-image elastic bands, in r²SCAN at 420 eV, in 128 sites with 2×2×2 k-points. In all it took 8 relaxations and 6 bands in r²SCAN. r²SCAN's barrier is from single points on the deciding structures, at 520 eV with 4×4×4 k-points. It has no spin polarisation. There is no zero-point, thermal, spin–orbit or added dispersion term.", "known_errors": "r²SCAN missed 13 measured barriers of H, C, N and O in elemental metals by 0.18 eV on average (at worst 0.60 too high). No compound was checked. The search can miss a lower form or path. A second one, with other random starts and twice the effort, moved 3 of 97 barriers by over 0.1 eV. VASP, on the same structures, came within 0.02 eV of 18 r²SCAN barriers of closed-shell defects in hosts with a gap, on average, and 0.11 at worst.", "migration_barrier_eV": {"r2SCAN": 0.68}, "r2SCAN_barrier_is_for_travel": "in all three dimensions", "directions": {"about": "These are r²SCAN's as relaxed, and those by extent count from form A. Directions and planes are in the conventional cell, and stand for their equivalents, which together may span more dimensions than one path does. All but the lowest had a lighter search, and so are upper bounds.", "r2SCAN_barriers_by_extent_of_travel_eV": {"in all three dimensions": 0.53}}, "path": {"about": "Structures and energies here are r²SCAN's as relaxed, before the final single points, and energies count from form A. A letter stands for all of a form's copies by symmetry, and a hop may be taken either way. Up to five of the lowest forms are listed, with those on the path. Other atoms than those named may lie well off their sites.", "forms": {"A": {"r2SCAN_energy_eV": 0.0, "is": "He between the sites. Nearest to the guest are 4 C at 1.98 to 2.02 Å and 4 Ta at 2.06 to 2.12 Å."}}, "hops": [{"hop": 1, "between": ["A", "A"], "largest_moves": "He by 2.2 Å", "r2SCAN_energies_along_it_eV": [0.0, 0.09, 0.38, 0.53, 0.35, 0.09, 0.02], "is_the_highest": true}], "a_sequence_of_hops_that_repeats": [1], "at_the_highest_saddle": "Nearest to the guest are 2 C at 1.83 Å and 2 Ta at 1.84 to 1.85 Å."}, "r2SCAN_as_relaxed_by_sites_in_the_supercell_eV": {"128": 0.53}, "structures": {"about": "The cells are the host's r²SCAN ones. The atoms are those within 4.5 Å of the guest, in Å from it, as r²SCAN relaxed them. The saddle needn't lie beside the lowest form.", "space_group": "Fm-3m (225)", "conventional_cell_ang": [[4.462, 0.0, 0.0], [0.0, 4.462, 0.0], [0.0, 0.0, 4.462]], "supercell_ang": [[0.0, 8.924, 8.924], [8.924, 0.0, 8.924], [8.924, 8.924, 0.0]], "lowest_form": ["He 0.00 0.00 0.00", "C -1.14 -1.15 -1.14", "C 1.19 1.19 -1.12", "C -1.12 1.19 1.19", "C 1.19 -1.12 1.19", "Ta -1.16 1.24 -1.16", "Ta 1.24 -1.17 -1.16", "Ta -1.16 -1.17 1.24", "Ta 1.23 1.22 1.23", "Ta -1.08 -1.08 -3.33", "Ta -3.33 -1.08 -1.08", "Ta -1.08 -3.33 -1.08", "C -1.08 1.14 -3.33", "C -3.33 1.14 -1.08", "C 1.15 -1.08 -3.33", "C -3.33 -1.08 1.15", "C 1.15 -3.33 -1.08", "C -1.08 -3.33 1.15", "Ta 1.15 1.15 -3.32", "Ta -3.32 1.15 1.15", "Ta 1.15 -3.32 1.15", "C -1.08 3.39 -1.08", "C 3.39 -1.08 -1.08", "C -1.08 -1.08 3.39", "Ta 1.15 3.40 -1.08", "Ta -1.08 3.40 1.15", "Ta 3.40 1.15 -1.08", "Ta -1.08 1.15 3.40", "Ta 3.40 -1.08 1.15", "Ta 1.15 -1.08 3.40", "C 1.15 3.39 1.15", "C 3.39 1.14 1.15", "C 1.15 1.14 3.39"], "highest_saddle": ["He 0.00 0.00 0.00", "C -1.29 -1.31 0.00", "C 1.31 1.29 0.00", "Ta -1.30 1.30 0.00", "Ta 1.31 -1.31 0.00", "C -1.10 1.10 -2.19", "C -1.10 1.10 2.19", "C 1.12 -1.12 -2.19", "C 1.12 -1.12 2.20", "Ta -1.14 -1.15 -2.20", "Ta 1.15 1.14 2.20", "Ta -1.14 -1.16 2.20", "Ta 1.16 1.14 -2.20", "C -3.38 1.12 0.00", "C -1.12 3.38 0.00", "C 1.13 -3.40 0.00", "C 3.40 -1.13 0.00", "Ta -3.41 -1.16 0.00", "Ta 1.16 3.41 0.00", "Ta -1.14 -3.42 0.00", "Ta 3.43 1.15 0.00", "Ta -3.34 1.11 2.24", "Ta -1.11 3.34 -2.24", "Ta -3.35 1.11 -2.24", "Ta -1.11 3.35 2.24", "C -3.35 -1.12 -2.23", "C -3.35 -1.13 2.23", "C 1.12 3.35 2.23", "C 1.13 3.35 -2.23", "Ta 1.12 -3.36 2.24", "Ta 3.36 -1.12 -2.24", "C -1.11 -3.37 -2.23", "C -1.11 -3.37 2.23", "C 3.37 1.11 2.23", "C 3.37 1.11 -2.23", "Ta 1.12 -3.36 -2.24", "Ta 3.37 -1.12 2.24"]}, "warnings_in_any_run_including_those_set_aside": {"cutoff_below_recommended": "The cutoff of 520 eV is below the recommended 700 eV.", "neb_end_point": "The last end point is roughly 0.014 eV above its minimum, with a residual force of 0.0842 eV/Å, so the barrier from this end point is underestimated."}, "run_times": ["a stretch of the search, which is many r²SCAN relaxations and elastic bands, in our DFT code (129 atoms): 4,067 s on 16 vCPUs (AMD EPYC).", "r²SCAN single point, at the higher cutoff and on the finer mesh, in our DFT code, 2 runs (129 atoms): 426 to 509 s each on 16 vCPUs (AMD EPYC)."]}